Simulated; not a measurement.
{"step": "Ru(acac)2(CO)2* → Ru(CH3C(O)CHC(CH2)O)(acac)(CO)2* + H*", "covered_by": "Al*, 21 in the cell, or 13.2 a nm²", "abbreviations": {"acac": "acetylacetonate, C5H7O2"}, "face": "Ru(0001)", "about": "Part of a network of reactions for the thermal atomic layer deposition of Ru on itself. The slab was cut from the crystal at rev-vdW-DF2's lattice (a = 2.711, c = 4.276 Å), and is 6.4 Å thick, with its lowest 50% of atoms held. In rev-vdW-DF2's tests of this slab with Cl, CO and an adatom, a finer k-mesh than the energies' moved an energy of adsorption by up to 0.01 eV (0.5%), a wider cell (where the site was the same) by 0.01 eV (0.6%), and more held layers by 0.07 eV (3.3%), where the percentages are of those energies' mean size.", "method": "Plane-wave PAW DFT in our DFT code. rev-vdW-DF2 made the structures and vibrations, from starts that learned potentials proposed, and r²SCAN+rVV10, optB88-vdW and RPBE are single points on those structures. optB88-vdW is close kin to rev-vdW-DF2, so their agreement shows little. RPBE has no dispersion, so it binds large fragments too weakly, to the slab and to each other. A star marks what is adsorbed. Energies are electronic, with no zero-point energy unless they say so. PET-MAD ran with D3 dispersion. The slab is Ru100, with its lowest 50 atoms held, in a cell of 1.59 nm² by 27.5 Å, with a dipole correction. Its k-mesh is 2×2 shifted for structures and 3×3 shifted for energies, which are extrapolated from a Gaussian smearing of 0.2 eV. Each energy had a search for lower electronic states. rev-vdW-DF2's also tested for a magnet, and the other methods have spin only where it found one. In a bond or a structure the slab's atoms are marked (s) and the layer's (l), and z is from the slab's highest atom under the layer alone. Atoms count as bonded within 1.22 times the sum of their covalent radii plus 0.1 Å, and hollows of different stacking aren't told apart. Wavenumbers are with the slab held still, so by the reduced mass the stretch of a bond to one of its atoms is too low, by up to about half where that atom is much the lighter. The layer is held still too, so the stretch of a heavy atom's bond to one of its light atoms can be several times too low. The layer serves as the surface. Its atoms stay near their places in the lowest arrangement found in which all touch the slab, and none of the slab's moves by over about 1.8 Å. Each energy is taken against that layer alone. Whatever the equation names is added to the whole layer. Whether such a layer would form, or last at a process's temperature, isn't tested here. Each reactant and product is at its lowest found, in a cell of its own with the whole layer. But Ru(acac)2(CO)2* was sought by landing the free molecule, so a lower form may lie behind a barrier. A path may pass through such a form, and the values still count from the given one.", "the_layer_alone_in_rev-vdW-DF2": {"copies_by_their_bonds": {"Al to 3 Ru": 21}, "contacts_of_bonding_length_between_copies": {"Al–Al": 51}}, "search": "The learned potential PET-MAD began 18 scans and 40 guesses with the bonds half made, and refined the lowest. DFT tried 1 of its lowest paths, and a lower one may exist. Moves between sites are taken to be faster than the step.", "known_errors": ["Against 15 barriers of small molecules on Ru, Rh, Ir and NiAl, derived from measurements (three are those of functionals that match molecular beams, one of them RPBE), the mean absolute error was 0.41 eV (46% of the mean size) in rev-vdW-DF2, 0.50 (55%) in r²SCAN+rVV10, 0.35 (39%) in optB88-vdW and 0.16 (18%) in RPBE. On average rev-vdW-DF2 put the 7 from the gas 0.56 eV (77%) too low, the 5 splittings on the surface 0.29 eV (31%) too low and the 3 recombinations 0.28 eV (22%) too high. In rev-vdW-DF2, 29 differences between them of over 0.2 eV (0.87 on average) were 58% off, and 86% had the right sign. So rev-vdW-DF2 missed our pass mark (0.2 eV and 25%, with differences under 50% off and 85% right in sign). RPBE met it. Trends between faces are barely tested. No measured case had a halogen, a precursor or a large ligand, or was on Mo or a silicide.", "In all 26 whole reactions that were checked against tabulated enthalpies (of metal halides, carbonyls and RuO₄), all four methods put the way from the gaseous precursor to the film too far uphill, by a mean 1.6 to 1.9 eV a molecule (47% to 57% of the mean size). Their spread doesn't show this error, and how it's shared among the steps is unknown.", "That check is of clean faces. Among spectators only two values were checked, water's binding among O on Ru and CO's barrier to burning among O on Rh (with 0.44 of a layer, against the measured 0.5), and the mean absolute error was 0.18 eV (20% of the mean size) in rev-vdW-DF2, 0.33 (37%) in r²SCAN+rVV10, 0.18 (21%) in optB88-vdW and 0.27 (30%) in RPBE. These are too few for a pass.", "A lower arrangement may exist. A fragment that is no step's reactant has seldom had such a start.", "Of 161 random states and tops on covered faces, a search twice as long from another seed found one lower by over 0.1 eV for 29 (18%), by 1.12 eV at most, and only a higher one for 25. It found one for 1 of the 2 that had none.", "In 14 random cases with no spin in the narrower cells, VASP's r²SCAN+rVV10 gave the saddles' heights over their two ends within 0.008 eV of this program's on average (1.0% of their mean size), and 0.04 eV at worst."], "outcome": "The top is a saddle that was converged on DFT's forces, with a negative curvature along its mode. DFT relaxations from its two sides gave the structures before and after it. Those could stop at 0.05 eV/Å, so either may be a shelf and no true minimum.", "top_above_the_reactants_eV": {"covered": {"rev-vdW-DF2": 1.46, "r²SCAN+rVV10": 1.59, "optB88-vdW": 1.46, "RPBE": 1.38, "range": "0.21 eV, 14% of their mean size (0.13 eV without RPBE)"}, "clean": {"rev-vdW-DF2": 0.04, "r²SCAN+rVV10": 0.05, "optB88-vdW": 0.07, "RPBE": 0.06}}, "top_above_the_free_molecule_eV": {"covered": {"rev-vdW-DF2": -1.98, "r²SCAN+rVV10": -2.59, "optB88-vdW": -2.23, "RPBE": 1.35, "range": "3.94 eV, 193% of their mean size (0.61 eV without RPBE)", "signs": "differ, but only by RPBE's"}, "clean": {"rev-vdW-DF2": -2.84, "r²SCAN+rVV10": -3.65, "optB88-vdW": -2.69, "RPBE": 0.58}}, "rise_of_the_top_from_the_clean_face_eV": {"rev-vdW-DF2": 0.86, "r²SCAN+rVV10": 1.06, "optB88-vdW": 0.46, "RPBE": 0.77, "range": "0.60 eV, 76% of their mean size (0.60 eV without RPBE)", "signs": "agree"}, "rates": {"about": "By transition-state theory, at kT/h over the highest in free energy of the top and the two sides, with no tunnelling, diffusion or count of equivalent paths. Where two fragments meet, a constant is per site, and is to be multiplied by both coverages. The adsorbate's atoms vibrate harmonically on a rigid slab, with imaginary modes and those under 50 cm⁻¹ raised to that, which understates the entropy of what is loosely bound. They leave out the layer's own vibrations and the entropy of its arrangements. The products apart have no energy here, so no rise to them is counted.", "°C": [200, 300, 400], "forward": {"rev-vdW-DF2_zero_point_change_to_the_top_eV": -0.17, "rev-vdW-DF2_prefactor_over_the_top_at_300_°C_per_s": "1.7e+13", "log10_rate_constant_per_s": {"rev-vdW-DF2": [-0.6, 1.9, 3.7], "r²SCAN+rVV10": [-2.0, 0.8, 2.7], "optB88-vdW": [-0.6, 1.9, 3.6], "RPBE": [0.3, 2.6, 4.3], "range": [2.3, 1.8, 1.6], "range_without_RPBE": [1.4, 1.1, 1.0]}}, "from_the_gas": {"about": "Of an ideal gas that is trapped at every collision, and then either leaves or takes this step, on 15 sites a nm².", "collisions_per_site_and_s_at_10_Pa": [4300.0, 3900.0, 3600.0], "log10_chance_per_collision": {"rev-vdW-DF2": [0.0, 0.0, 0.0], "r²SCAN+rVV10": [0.0, 0.0, 0.0], "optB88-vdW": [0.0, 0.0, 0.0], "RPBE": [-21.7, -19.6, -18.0], "range": [21.7, 19.6, 18.0], "range_without_RPBE": [0.0, 0.0, 0.0]}}}, "in_rev-vdW-DF2": {"apart": {"Ru(acac)2(CO)2*": "Ru to 1 Al; O to 2 Al; C to 1 Al (×4); O to 1 Al (×3)"}, "along_the_path": {"before": {"eV_against_the_top_on_the_structures_mesh": -1.44, "parting_C2–H4_Å": 1.11, "bonded": "Ru to 1 Al; O to 2 Al; C to 1 Al (×4); O to 1 Al (×3)"}, "top": {"eV_against_the_top_on_the_structures_mesh": 0.0, "parting_C2–H4_Å": 1.67, "bonded": "Ru to 1 Al; H to 1 Al; O to 2 Al; O to 1 Al (×3); C to 1 Al (×3)"}, "after": {"eV_against_the_top_on_the_structures_mesh": -0.5, "parting_C2–H4_Å": 2.93, "bonded": "Ru to 1 Al; H to 3 Al; O to 2 Al; O to 1 Al (×3); C to 1 Al (×3)"}}, "at_the_top": {"bonds_to_the_slab_Å": {"Ru1–Al(l)": [3.08], "H4–Al(l)": [1.73], "O7–Al(l)": [1.88, 1.98], "O15–Al(l)": [1.94], "C20–Al(l)": [2.06], "O21–Al(l)": [1.86], "C22–Al(l)": [2.2], "C30–Al(l)": [2.02], "O31–Al(l)": [1.9]}, "own_bonds_Å": {"C2–C6": 1.37, "C6–O7": 1.39, "C6–C8": 1.42, "C8–C10": 1.36, "C10–C11": 1.49, "Ru1–O15": 2.14, "C10–O15": 1.39, "C16–C20": 1.53, "Ru1–O21": 2.13, "C20–O21": 1.48, "C20–C22": 1.53, "C22–C24": 1.44, "C24–C25": 1.5, "Ru1–O29": 2.07, "C24–O29": 1.27, "Ru1–C30": 1.85, "C30–O31": 1.28, "Ru1–C32": 1.84, "C32–O33": 1.16}, "bader_charge_e": -4.71, "bader_charges_e": {"Ru1": 1.02, "C2": -0.03, "C6": 0.47, "O7": -1.44, "C8": -0.01, "C10": 0.43, "C11": 0.03, "O15": -1.28, "C16": 0.02, "C20": -0.14, "O21": -1.29, "C22": -0.48, "C24": 0.77, "C25": 0.01, "O29": -1.09, "C30": 0.06, "O31": -1.3, "C32": 0.9, "O33": -1.12}, "work_function_eV": {"the_layer_alone": 4.56, "with_it": 4.04}, "wavenumbers_cm-1": "752i 52 60 68 82 84 95 105 117 123 127 135 139 144 156 166 195 205 210 215 228 253 268 280 301 311 332 356 370 404 420 437 464 468 472 483 504 509 514 524 562 578 618 630 640 690 717 756 763 769 794 815 874 880 903 905 943 950 990 997 1001 1002 1020 1076 1104 1118 1145 1181 1248 1274 1333 1341 1346 1348 1354 1377 1403 1406 1417 1421 1422 1428 1481 1536 1591 1956 2888 2897 2916 2934 2936 2960 2993 3002 3025 3029 3042 3094 3127", "structure_Å": "Ru1 0.00 0.00 4.79; C2 4.65 -1.37 4.97; H3 5.15 -0.44 4.73; H4 5.50 -2.06 3.71; H5 4.97 -1.88 5.88; C6 3.38 -1.61 4.50; O7 3.04 -1.04 3.28; C8 2.50 -2.59 5.04; H9 2.90 -3.21 5.85; C10 1.17 -2.69 4.75; C11 0.19 -3.53 5.50; H12 -0.45 -4.11 4.81; H13 0.70 -4.21 6.19; H14 -0.49 -2.88 6.08; O15 0.62 -1.81 3.83; C16 -3.54 -0.48 5.00; H17 -3.68 -1.56 4.80; H18 -4.52 -0.05 5.23; H19 -2.90 -0.38 5.90; C20 -2.92 0.22 3.79; O21 -1.63 -0.44 3.50; C22 -2.72 1.71 4.03; H23 -3.70 2.22 4.06; C24 -1.93 2.22 5.12; C25 -2.19 3.60 5.64; H26 -2.17 3.59 6.74; H27 -3.13 4.02 5.28; H28 -1.36 4.26 5.31; O29 -0.97 1.60 5.69; C30 0.93 1.12 3.65; O31 2.04 1.77 3.74; C32 1.26 0.12 6.13; O33 2.01 0.20 7.01; Al(l) -0.04 1.01 1.88; Al(l) 5.44 -2.40 2.02; Al(l) 1.55 -1.64 2.13; Al(l) 3.98 -0.07 1.98; Al(l) -3.95 0.05 2.01; Al(l) -1.50 -1.54 2.00; Al(l) -2.38 2.57 2.03; Al(l) 2.54 2.37 2.01"}}, "notes": ["Ru(acac)2(CO)2* is bound differently on the clean face (Ru to 1 Ru; O to 1 Ru (×3); C to 1 Ru (×2); H to 1 Ru; C to 2 Ru), so the two faces' values are of unlike states.", "Ru(acac)2(CO)2* is taken as it lands from the gas, with no full bond from its Ru to the slab. A form with one may be much lower, and may be the one in which it lands on another face.", "The two faces' tops are bound in unlike ways, so their difference includes a change of path."], "doubts": ["Some of these results are doubtful; see the notes after them."], "notes_on_the_results": {"doubts": ["Ru(acac)2(CO)2* moves an atom of the slab or the layer by 1.32 Å, so it doesn't simply lie on the face as that was cut.", "The top moves an atom of the slab or the layer by 1.3 Å, so it doesn't simply lie on the face as that was cut."]}, "run_times": ["a search for a fragment's layers with the learned potential PET-MAD (131 atoms): 2,350 s on 16 vCPUs (Intel Xeon).", "anneals by molecular dynamics, and relaxations with a learned potential, and not DFT (121 atoms): 147 s on one shared H100.", "relaxations with a learned potential, and not DFT (121 atoms): 2 s on one shared H100.", "rev-vdW-DF2 relaxation of a slab in our DFT code, 5 runs (121 atoms): 115 to 303 s each on 16 vCPUs (AMD EPYC, Intel Xeon).", "rev-vdW-DF2 single point on a slab in our DFT code, with a search for lower electronic states, 3 runs (121 atoms): 134 to 1,543 s each on 16 vCPUs (AMD EPYC, Intel Xeon).", "a search for a fragment's poses with the learned potential PET-MAD (154 atoms): 2,696 s on 16 vCPUs (AMD EPYC).", "a search for a step's saddles with the learned potential PET-MAD (154 atoms): 2,768 s on 16 vCPUs (AMD EPYC).", "rev-vdW-DF2 search for a saddle and its ends in our DFT code, with the learned potential PET-MAD choosing the steps (154 atoms): 1,409 s on 16 vCPUs (AMD EPYC).", "r²SCAN+rVV10 single point on a slab in our DFT code, with a search for lower electronic states, 2 runs (121 to 154 atoms): 793 to 908 s each on 16 vCPUs (AMD EPYC, Intel Xeon).", "optB88-vdW single point on a slab in our DFT code, with a search for lower electronic states, 2 runs (121 to 154 atoms): 227 to 245 s each on 16 vCPUs (Intel Xeon).", "RPBE single point on a slab in our DFT code, with a search for lower electronic states, 2 runs (121 to 154 atoms): 92 to 473 s each on 16 vCPUs (AMD EPYC, Intel Xeon).", "a run of our DFT code that needed more memory (154 atoms): 391 s on 16 vCPUs (AMD EPYC).", "rev-vdW-DF2 single point on a slab in our DFT code, with a search for lower electronic states (154 atoms): 658 s on 32 vCPUs (AMD EPYC).", "rev-vdW-DF2 force constants of an adsorbate by finite differences in our DFT code, 6 runs (154 atoms): 1,205 to 5,179 s each on 16 vCPUs (AMD EPYC, Intel Xeon)."]}